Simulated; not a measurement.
{"formula": "Mg6AuGa2", "space_group": "P-62m", "property": "electric field gradients and quadrupole couplings", "method": {"name": "r²SCAN", "program": "dft", "known_error": "These runs use's own PAW data, which differ from the ground state's."}, "notes": ["The gradients are for atoms at rest. Vzz is the tensor's principal value of largest size. A coupling is the size of eQVzz/h, for the isotope's tabulated quadrupole moment Q (Stone, IAEA, INDC(NDS)-0833, 2021). A site's number counts its element's sites in the structure's order.", "Spin–orbit coupling is left out, which can move the gradients at and beside Au. In our tests it moved some heavy elements' by next to nothing, and Bi's in Bi₂Se₃ by over half."], "caution": "Some of these results are doubtful; see the notes after them.", "structure": {"cell": {"a": 7.761, "c": 3.374}, "sites": [["Mg", "3f", 0.3802, 0, 0], ["Mg", "3g", 0.7255, 0, 0.5], ["Au", "1a", 0, 0, 0], ["Ga", "2d", "1/3", "2/3", 0.5]], "relaxed_in": "r²SCAN", "starting_structure": "a calculated one from the Alexandria database"}, "values": {"sites": {"Mg1": {"Vzz_1e21_V_per_m2": -0.31, "asymmetry": 0.86, "isotope": "25Mg", "quadrupole_coupling_size_MHz": 1.47, "highest_NQR_line_MHz": 0.398}, "Mg2": {"Vzz_1e21_V_per_m2": -0.6, "asymmetry": 0.42, "isotope": "25Mg", "quadrupole_coupling_size_MHz": 2.91, "highest_NQR_line_MHz": 0.845}, "Au": {"Vzz_1e21_V_per_m2": 15.7, "asymmetry": 0.0, "Vzz_axis": "along c", "isotope": "197Au", "quadrupole_coupling_size_MHz": 207, "highest_NQR_line_MHz": 104}, "Ga": {"Vzz_1e21_V_per_m2": 8.72, "asymmetry": 0.0, "isotope": "69Ga", "quadrupole_coupling_size_MHz": 36.0, "highest_NQR_line_MHz": 18.0}}}, "ground_state": {"method": "r²SCAN", "program": "dft", "energy_above_hull_meV_per_atom": 5, "magnetic_order": "none"}, "notes_on_the_results": {"notes": ["By Löwdin's projections in the DFT code, Au's d orbitals hold 9.82 electrons, and dxy + dx²−y² − (dxz + dyz)/2 − dz² is −0.02, with z along the axis of Vzz. These counts move charge from anions to cations, so they compare only between sites with like neighbours, and to about 0.03 electron. A positive imbalance makes Vzz more positive, but uneven p orbitals, which aren't counted, often outweigh it.", "The gradient at Au is less sure than the known error says. Those of linear gold(I) were 11 to 38% too small, and those of square-planar gold(III) up to 1.9 mm/s off, most of all where the measured one is near zero.", "At Mg1, Mg2 and Ga, a coarser mesh of k-points may change the gradient by up to a quarter, or by 0.04 × 10²¹ V/m² where it is small.", "Where the asymmetry is near 1, Vzz's sign and axis say little."]}, "run_times": {"this_property": ["r²SCAN single point with electric field gradients (9 atoms, 2,904 k-points): 64 s on 4 vCPUs (Intel Xeon).", "r²SCAN single point with electric field gradients on a coarser k-mesh as a check (9 atoms, 1,216 k-points): 44 s on 4 vCPUs (Intel Xeon).", "r²SCAN single point (9 atoms, 735 k-points): 41 s on 4 vCPUs (AMD EPYC).", "Together these used 9.9 vCPU-minutes."]}}